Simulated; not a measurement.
{"material": "amorphous Ge₄₀Te₃₇Se₂₃", "nominal_atomic_percent": {"Ge": 40.0, "Se": 23.0, "Te": 37.0}, "how_its_cells_were_made": "A learned potential (a NEP) cooled 6 melts of about 100 atoms (starting temperature 1200 K) at 0.7 K/ps, under 0.3 GPa, and another, PET-MAD, annealed them. VASP, in r²SCAN+rVV10 without spin, then relaxed each glass's atoms and volume at 0 K. The melts were cooled under a load, which was chosen to bring six trial glasses near their measured densities. So fast a quench leaves more disorder than a real glass has, and the composition may really crystallise or unmix.", "cell": "Number 4 of 6. One cell's values scatter about the glass's.", "atoms_in_the_cell": {"Ge": 40, "Se": 23, "Te": 37}, "structure": {"method": "A learned potential's quench, last relaxed in r²SCAN+rVV10 by our DFT code.", "cubic_cell_side_angstrom": 14.539, "positions_angstrom": {"Ge": [[12.72, 2.03, 14.06], [9.23, 0.43, 1.7], [7.99, 7.38, 4.16], [1.21, 0.36, 4.13], [0.28, 11.37, 3.46], [7.86, 13.93, 8.22], [6.22, 6.85, 8.2], [13.88, 5.59, 3.4], [14.19, 4.29, 11.72], [7.08, 4.21, 11.31], [1.31, 11.32, 9.92], [5.07, 0.44, 10.27], [12.54, 11.54, 11.98], [3.74, 12.98, 13.46], [4.88, 9.61, 13.7], [12.78, 9.95, 8.3], [12.13, 0.71, 3.87], [9.79, 11.25, 10.02], [10.47, 4.42, 8.37], [7.26, 10.35, 2.7], [2.11, 7.93, 12.41], [12.04, 9.66, 1.63], [6.05, 1.99, 13.92], [1.91, 7.65, 4.84], [7.16, 12.88, 14.46], [2.28, 1.63, 12.75], [2.85, 3.74, 5.46], [13.45, 0.67, 11.03], [7.32, 5.27, 0.36], [6.38, 2.93, 7.64], [11.71, 12.91, 0.58], [0.14, 12.6, 6.82], [1.65, 8.07, 7.39], [9.9, 2.26, 5.76], [4.77, 14.16, 6.44], [13.83, 5.43, 6.88], [4.21, 5.63, 13.45], [5.75, 13.82, 1.72], [6.33, 6.54, 5.76], [8.33, 7.81, 9.12]], "Se": [[10.52, 12.97, 11.43], [7.94, 10.73, 0.43], [9.01, 14.3, 13.98], [4.57, 2.51, 11.81], [13.82, 0.03, 13.48], [11.53, 9.66, 10.47], [8.25, 3.38, 13.62], [13.53, 12.37, 8.9], [3.26, 7.61, 0.0], [2.14, 12.74, 3.83], [5.4, 4.91, 9.18], [3.76, 0.1, 0.66], [0.87, 2.31, 10.72], [11.18, 10.63, 14.01], [12.47, 5.62, 8.83], [13.21, 11.52, 5.18], [9.21, 4.6, 6.35], [5.93, 12.69, 12.43], [14.14, 0.65, 2.43], [2.37, 13.83, 11.75], [13.78, 11.49, 1.3], [6.36, 6.39, 12.67], [3.13, 11.07, 0.13]], "Te": [[9.6, 7.18, 0.68], [10.99, 1.89, 8.22], [2.42, 11.52, 7.33], [8.73, 9.78, 4.89], [5.6, 12.13, 3.64], [0.07, 0.63, 6.47], [7.72, 1.24, 10.11], [9.77, 5.82, 3.13], [4.53, 3.87, 0.75], [2.14, 5.47, 3.36], [6.97, 1.47, 2.5], [5.56, 4.16, 5.06], [4.7, 8.52, 5.13], [7.71, 9.8, 10.71], [2.47, 5.49, 11.47], [10.03, 8.24, 7.25], [4.3, 8.71, 8.02], [0.27, 8.72, 9.71], [5.77, 12.45, 8.37], [3.68, 9.58, 11.17], [0.05, 3.81, 14.42], [10.34, 13.02, 3.07], [13.79, 7.5, 0.95], [11.9, 5.69, 14.42], [13.35, 3.53, 5.2], [3.36, 1.69, 3.72], [11.57, 2.61, 11.8], [14.18, 8.57, 12.74], [6.2, 7.92, 2.26], [11.05, 2.32, 1.74], [13.5, 7.53, 5.37], [1.7, 5.44, 7.89], [3.96, 1.7, 8.01], [9.36, 5.72, 10.5], [7.54, 0.52, 5.9], [9.86, 12.29, 7.66], [1.62, 9.26, 2.75]]}}, "density": {"method": "The volume that VASP's r²SCAN+rVV10 gave after the learned potential's quench.", "known_error": "It was about 4% under the measured density in 32 chalcogenide glasses and films.", "g_per_cm3": 5.1}, "thermal_conductivity": {"method": "Calculated by the harmonic theory of Allen and Feldman, in r²SCAN+rVV10 without spin, by our plane-wave PAW DFT code. That relaxed the cell's atoms again at its volume, to 0.003 eV/Å, and found its force constants by perturbation theory, at 300 eV and Γ. They were interpolated to 4×4×4 wavevectors, with the long-ranged forces of the Born charges. A mode's diffusivity sums its couplings to the others by the heat flux, and we gave that sum's delta function a Gaussian's standard deviation of 0.34 meV, which is four spacings of the lower half of the modes. The modes have Bose–Einstein statistics, and the structure is frozen at every temperature. Anharmonicity, the long free paths of sound waves, any electrons' heat and a film's interfaces are left out.", "known_error": "It usually reads low, and it failed its check on changes. For about 35 chalcogenide glasses and films at room temperature, it gave a median of about 0.75 of the measured value, and 0.6 to 1.15 for eight in ten. Most bulk selenides read about 0.7, as did Ge₂Sb₂Te₅, the best-measured film, while one laboratory's films and two Te-rich glasses mostly read high. It followed the changes among bulk Ge–Ga–Se glasses, but among like tellurides it did worse than assuming none. Other temperatures are unchecked, and many such glasses soften or crystallise below 600 K.", "at_300_k_w_per_m_k": 0.152, "along_x_y_and_z_at_300_k_w_per_m_k": [0.149, 0.154, 0.154], "by_temperature_w_per_m_k": {"100 K": 0.141, "150 K": 0.148, "200 K": 0.15, "250 K": 0.152, "300 K": 0.152, "400 K": 0.153, "500 K": 0.153, "600 K": 0.154}}, "dielectric_response": {"method": "Perturbation theory in r²SCAN+rVV10 by our DFT code, on one shifted k-point, with the ions' part from the harmonic modes at Γ. One soft mode can dominate that part in a cell.", "known_error": "These weren't checked against measurements, and defect levels in a quenched cell's gap can inflate them. In 99 chalcogenide cells the electronic constant was a median 6% above that of a method in VASP, and the static one 9%. In this cell, the program warned that the k-points may be too few for this response.", "electronic_dielectric_constant": 14.1, "static_dielectric_constant": 31.3, "mean_born_charges_e": {"Ge": 2.29, "Se": -1.93, "Te": -1.28}}, "run_times": ["r²SCAN+rVV10 relaxation, perturbation theory with a field and Allen–Feldman sums in our DFT code (100 atoms): 1,090 s on 16 vCPUs (AMD EPYC)."]}